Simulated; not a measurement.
{"property": "binding energies and charge levels of a defect pair", "host": "monoclinic ZrO₂", "formula": "ZrO2", "space_group": "P2_1/c", "defect": "N on a site of O next to Si on a site of Zr", "symbol": "N_O–Si_Zr", "method": "The defects' values and the gaps are calculated by DFT, and not measured. The main ones are the hybrid HSE06's, with PBE0's and r²SCAN's beside them where those were obtained. The program is the DFT code, a plane-wave PAW code, at 420 eV, with one mean-value k-point in each supercell. In every functional the cell is held at r²SCAN's lattice, and the host's sites and the distances between them are r²SCAN's. At each charge r²SCAN relaxed many starts in the small cell (sites, bonds made or broken, spins and random moves), and the best of those in the main cell. HSE06 then relaxed the best few at the charges that might be stable, with further starts where a carrier might settle on one atom. PBE0, whose gap is wider, relaxed HSE06's lowest states again. Charged cells have Kumagai and Oba's correction (Phys. Rev. B 89, 195205), by our own code, with the static permittivity. Band edges are the perfect crystal's in the same functional, a hybrid's from a coarse mesh plus r²SCAN's change to a fine one, and they aren't shifted to the measured gap. A hybrid's band edges have the atoms where its own relaxed perfect supercell has them. As a check of the size, r²SCAN's lowest structures were relaxed again in the large cell. There is no spin–orbit coupling, dispersion term or vibrational energy. Each run's spin is collinear and fixed. Open shells with no net spin were tried only on dangling bonds in a covalent crystal, or where some moments had turned over by themselves. Holes on separate anions were mostly tried only with parallel spins, so their net spin is undecided.", "known_error": "Against 60 measured levels of pairs, most of them in Si and none a deep one in an oxide, this method's HSE06 missed by 0.09 eV on average and by at most 0.42, so close levels or spins may be in the wrong order, and 14 of the 60 came out metastable or at or beyond a band's edge. Against 18 measured binding energies HSE06 missed by 0.21 eV on average and by at most 0.74, nearly always binding too strongly. Other functionals' values weren't checked against measurements. Levels in wide-gap oxides and nitrides are probably less sure, since they move with the share of exact exchange. The large cell moved about 95% of r²SCAN's levels and bindings by 0.09 eV or less, though it tends to move a layered host's further. Searching 61 defects again, with three times the random moves, found a lower state in HSE06 for 5 of them, by 0.2 to 0.5 eV, and at 7 of 183 stable charges.", "definitions": "The two parts are nearest neighbours of their kinds of site, except where an atom has left its site and joins them, and an interstitial lies beside its partner or on an atom beside it. A binding energy is the separate parts' energy less the pair's, so it's positive where they attract. At a fixed charge the parts share it in the cheapest way that their counted states allow, which may leave a hole (h⁺) or an electron (e⁻) to the crystal. At a given Fermi level each has its own stable charge, and electrons come and go at that level. A neutral defect is the lowest of its neutral state and its charged ones with their carriers given to the crystal, at the band's edge or self-trapped. Each charge has the lowest sites, shape and spin that were found for it, so a level may join states on unlike sites. Levels are thermodynamic. Stable charges, structures and unlabelled values are HSE06's. A level at or just beyond an edge is of a localised state, and may lie inside the real gap, above all where HSE06's is too narrow. Another functional's values are for the same charges, from its own valence band, and may lie outside its own gap. They're left out where no such state was obtained in it, or its lowest isn't counted. A state isn't counted if a carrier has over 30% of its weight spread on the far half of the atoms, so shallow, hydrogen-like levels are missing, and such a donor or acceptor shows as charged across the gap. Nor is one in which the host breaks down at an extreme charge, by joining its anions with more holes than the parts bring or by further atoms leaving their sites, though most that have a milder charge's shape do count, as do most pairs with v_O at +2. Such states weren't searched in full. Where a note says that a state is so much lower as another defect, with its parts further apart or in a distorted cell, that is before any charge correction. A state's energy is its cell's less the perfect cell's, with its electrons exchanged at the valence band's top and no reservoir for its atoms. Its nearest atoms are in Å from its middle. An atom's moment is the spin in its share of the cell, which can be a neighbour's dangling bond's. A small v is a vacancy.", "notes_with_values_in_HSE06_unless_they_name_another_method": ["Some of these results are doubtful; see the notes after them."], "band_gap_eV": {"HSE06": 5.29, "PBE0": 6.04, "r2SCAN": 4.16}, "binding_energies": {"at_fixed_charge": [{"reaction": "N_O(+5) + Si_Zr(+1) + h⁺ → N_O–Si_Zr(+7)", "binding_eV": {"HSE06": 2.07}}, {"reaction": "N_O(+5) + Si_Zr(0) → N_O–Si_Zr(+5)", "binding_eV": {"HSE06": 2.02, "PBE0": 2.03, "r2SCAN": 2.33, "r2SCAN_in_the_large_cell": 2.3}}, {"reaction": "N_O(+4) + Si_Zr(0) → N_O–Si_Zr(+4)", "binding_eV": {"HSE06": 2.22, "PBE0": 2.23, "r2SCAN": 2.19, "r2SCAN_in_the_large_cell": 2.17}}, {"reaction": "N_O(+3) + Si_Zr(0) → N_O–Si_Zr(+3)", "binding_eV": {"HSE06": 2.58, "PBE0": 2.59, "r2SCAN": 2.47, "r2SCAN_in_the_large_cell": 2.42}}, {"reaction": "N_O(+2) + Si_Zr(0) → N_O–Si_Zr(+2)", "binding_eV": {"HSE06": 1.76, "PBE0": 1.77, "r2SCAN": 1.71, "r2SCAN_in_the_large_cell": 1.7}}, {"reaction": "N_O(-1) + Si_Zr(0) → N_O–Si_Zr(-1)", "binding_eV": {"HSE06": 0.43, "PBE0": 0.44, "r2SCAN": 0.4, "r2SCAN_in_the_large_cell": 0.38}}], "by_fermi_level_in_HSE06": [{"fermi_level": "the host's own trapped hole's", "reaction": "N_O(+5) + Si_Zr(+1) → N_O–Si_Zr(+7) + e⁻", "binding_eV": {"HSE06": 2.07}}, {"fermi_level": "mid-gap", "reaction": "N_O(-1) + Si_Zr(0) → N_O–Si_Zr(-1)", "binding_eV": {"HSE06": 0.43}}, {"fermi_level": "the conduction band's bottom", "reaction": "N_O(-1) + Si_Zr(-2) → N_O–Si_Zr(-1) + 2 e⁻", "binding_eV": {"HSE06": -0.51}}], "between_neutral_defects_in_HSE06": {"binding_eV": {"HSE06": 0.73}, "with_their_carriers_in_the_crystal": []}}, "stable_charges_in_HSE06": [7, 5, 4, 3, 2, -1], "charge_transition_levels": [{"transition": "(+7/+5)", "above_valence_band_eV": {"HSE06": 0.52, "PBE0": 0.9, "r2SCAN": -0.46, "r2SCAN_in_the_large_cell": -0.48}, "below_conduction_band_in_HSE06_eV": 4.76}, {"transition": "(+5/+4)", "above_valence_band_eV": {"HSE06": 0.68, "PBE0": 1.05, "r2SCAN": 0.27, "r2SCAN_in_the_large_cell": 0.26}, "below_conduction_band_in_HSE06_eV": 4.61}, {"transition": "(+4/+3)", "above_valence_band_eV": {"HSE06": 1.32, "PBE0": 1.7, "r2SCAN": 0.51, "r2SCAN_in_the_large_cell": 0.53}, "below_conduction_band_in_HSE06_eV": 3.97}, {"transition": "(+3/+2)", "above_valence_band_eV": {"HSE06": 2.17, "PBE0": 2.55, "r2SCAN": 1.32, "r2SCAN_in_the_large_cell": 1.26}, "below_conduction_band_in_HSE06_eV": 3.12}, {"transition": "(+2/-1)", "above_valence_band_eV": {"HSE06": 2.29, "PBE0": 2.67, "r2SCAN": 1.49, "r2SCAN_in_the_large_cell": 1.5}, "below_conduction_band_in_HSE06_eV": 3.0}], "levels_of_metastable_charges_between": [{"transition": "(+7/+6)", "above_valence_band_eV": {"HSE06": 1.27}, "below_conduction_band_in_HSE06_eV": 4.02}, {"transition": "(+2/+1)", "above_valence_band_eV": {"HSE06": 2.4, "r2SCAN": 1.47}, "below_conduction_band_in_HSE06_eV": 2.88}, {"transition": "(+1/0)", "above_valence_band_eV": {"HSE06": 2.61, "r2SCAN": 1.73}, "below_conduction_band_in_HSE06_eV": 2.68}, {"transition": "(0/-1)", "above_valence_band_eV": {"HSE06": 1.85, "r2SCAN": 1.27}, "below_conduction_band_in_HSE06_eV": 3.43}], "parts_alone": {"N_O": {"stable_charges_in_HSE06": [5, 4, 2, -1], "charge_transition_levels": [{"transition": "(+5/+4)", "above_valence_band_eV": {"HSE06": 0.88, "PBE0": 1.25, "r2SCAN": 0.12, "r2SCAN_in_the_large_cell": 0.12}, "below_conduction_band_in_HSE06_eV": 4.41}, {"transition": "(+4/+2)", "above_valence_band_eV": {"HSE06": 1.51, "PBE0": 1.89, "r2SCAN": 0.67, "r2SCAN_in_the_large_cell": 0.66}, "below_conduction_band_in_HSE06_eV": 3.77}, {"transition": "(+2/-1)", "above_valence_band_eV": {"HSE06": 1.85, "PBE0": 2.23, "r2SCAN": 1.06, "r2SCAN_in_the_large_cell": 1.06}, "below_conduction_band_in_HSE06_eV": 3.44}], "levels_of_metastable_charges_between": [{"transition": "(+4/+3)", "above_valence_band_eV": {"HSE06": 1.68, "PBE0": 2.06, "r2SCAN": 0.79, "r2SCAN_in_the_large_cell": 0.78}, "below_conduction_band_in_HSE06_eV": 3.61}, {"transition": "(+3/+2)", "above_valence_band_eV": {"HSE06": 1.35, "PBE0": 1.73, "r2SCAN": 0.56, "r2SCAN_in_the_large_cell": 0.54}, "below_conduction_band_in_HSE06_eV": 3.94}, {"transition": "(+2/+1)", "above_valence_band_eV": {"HSE06": 1.97, "PBE0": 2.36, "r2SCAN": 1.24, "r2SCAN_in_the_large_cell": 1.23}, "below_conduction_band_in_HSE06_eV": 3.32}, {"transition": "(+1/0)", "above_valence_band_eV": {"HSE06": 2.02, "PBE0": 2.39, "r2SCAN": 1.06, "r2SCAN_in_the_large_cell": 1.08}, "below_conduction_band_in_HSE06_eV": 3.27}, {"transition": "(0/-1)", "above_valence_band_eV": {"HSE06": 1.55, "PBE0": 1.95, "r2SCAN": 0.86, "r2SCAN_in_the_large_cell": 0.87}, "below_conduction_band_in_HSE06_eV": 3.74}]}, "Si_Zr": {"stable_charges_in_HSE06": [1, 0, -1, -2], "charge_transition_levels": [{"transition": "(+1/0)", "above_valence_band_eV": {"HSE06": 0.79, "PBE0": 1.18, "r2SCAN": 0.15, "r2SCAN_in_the_large_cell": 0.14}, "below_conduction_band_in_HSE06_eV": 4.5}, {"transition": "(0/-1)", "above_valence_band_eV": {"HSE06": 4.77, "PBE0": 5.15, "r2SCAN": 3.94, "r2SCAN_in_the_large_cell": 3.98}, "below_conduction_band_in_HSE06_eV": 0.51}, {"transition": "(-1/-2)", "above_valence_band_eV": {"HSE06": 4.86, "PBE0": 5.26, "r2SCAN": 4.2, "r2SCAN_in_the_large_cell": 4.2}, "below_conduction_band_in_HSE06_eV": 0.42}]}}, "states": [{"method": "HSE06", "charge": 7, "stable_for_fermi_levels_eV": [0.0, 0.52], "net_spin_μB": 0, "structure": "One O lies between the sites, with 1 N at 1.23 Å, 4 O at 2.12 to 2.67 Å and 2 Zr at 2.47 to 2.50 Å. One Si lies between the sites, with 5 O at 1.70 to 1.83 Å and 2 Zr at 2.73 to 2.81 Å. One N lies between the sites, with 3 O at 1.23 to 1.24 Å. One O lies between the sites, with 1 N at 1.23 Å, 4 O at 2.12 to 2.68 Å, 1 Zr at 2.28 Å and 1 Si at 2.73 Å. A 7-fold site of Zr is empty, 2.44 Å from the O, 1.46 Å from the Si and 1.54 Å from the N. A 3-fold site of O is empty, 1.66 Å from the O, 4.57 Å from the Si and 2.85 Å from the N. A 3-fold site of O is empty, 1.54 Å from the O, 3.31 Å from the Si and 1.33 Å from the N. A 3-fold site of O is empty, 3.65 Å from the O, 3.12 Å from the Si and 2.52 Å from the N.", "energy_eV": {"HSE06": 3729.694}, "of_which_Kumagai_Oba_correction_eV": 2.835, "nearest_atoms": ["O -1.00 -0.30 1.06", "Si 2.42 0.24 -0.02", "N -0.50 0.49 0.26", "O -0.18 0.09 -0.85", "O -0.31 1.68 0.55", "O 2.40 1.49 -1.18", "O 1.81 -0.90 1.10", "O 4.06 -0.27 -0.13", "O 2.31 1.41 1.28", "O 2.21 -1.01 -1.34", "Zr -2.46 0.21 2.98", "Zr 1.55 2.78 -2.86", "Zr 0.71 -2.68 2.55", "Zr -1.71 -0.02 -2.54", "O -0.26 -3.00 0.70", "Zr -2.10 -2.40 0.27", "O -3.33 -1.08 1.39", "O -2.89 -1.14 -1.31", "O -1.46 -0.84 4.49", "O 0.56 1.78 -4.45", "O -0.28 -1.31 -3.07", "O -0.68 1.23 3.22", "O -0.30 3.58 -2.98", "O -2.53 1.57 -1.13", "O -0.68 -3.93 3.24", "Zr 3.27 -2.33 0.30"]}, {"method": "HSE06", "charge": 6, "stable_for_fermi_levels_eV": null, "net_spin_μB": 1, "structure": "One O lies between the sites, with 1 N at 1.31 Å, 6 O at 2.20 to 2.85 Å and 2 Zr at 2.34 to 2.37 Å. One Si lies between the sites, with 5 O at 1.71 to 1.82 Å and 2 Zr at 2.74 to 2.81 Å. One N lies between the sites, with 3 O at 1.29 to 1.31 Å. One O lies between the sites, with 1 N at 1.29 Å, 1 Zr at 2.18 Å, 5 O at 2.20 to 2.80 Å and 1 Si at 2.71 Å. A 7-fold site of Zr is empty, 2.55 Å from the O, 1.41 Å from the Si and 1.43 Å from the N. A 3-fold site of O is empty, 1.59 Å from the O, 4.53 Å from the Si and 2.79 Å from the N. A 3-fold site of O is empty, 1.58 Å from the O, 3.25 Å from the Si and 1.39 Å from the N. A 3-fold site of O is empty, 3.73 Å from the O, 3.09 Å from the Si and 2.59 Å from the N. Its largest moments, in μB, are 0.50 on N, 0.16 on O, 0.14 on O and 0.11 on O.", "energy_eV": {"HSE06": 3730.965}, "of_which_Kumagai_Oba_correction_eV": 1.869}, {"method": "HSE06", "charge": 5, "stable_for_fermi_levels_eV": [0.52, 0.68], "net_spin_μB": 0, "structure": "One Si lies between the sites, with 4 O at 1.62 to 1.68 Å. One N lies between the sites, with 2 O at 1.23 to 1.25 Å and 2 Zr at 2.54 to 2.66 Å. A 7-fold site of Zr is empty, 1.50 Å from the Si and 1.62 Å from the N. A 4-fold site of O is empty, 3.65 Å from the Si and 1.43 Å from the N. The two empty sites are 2.17 Å apart. Those two atoms are 3.01 Å apart. Of the host's other atoms, these have drawn apart: Zr–O from 2.26 to 3.02 Å.", "energy_eV": {"HSE06": 3730.742}, "of_which_Kumagai_Oba_correction_eV": 1.191, "nearest_atoms": ["Si -1.26 -0.83 1.33", "N 0.24 0.11 -1.11", "O 0.49 -1.10 -1.08", "O -0.90 0.47 -1.45", "O -1.49 0.78 1.32", "O -1.98 -1.43 -0.01", "O 0.21 -1.51 1.67", "O -2.16 -1.70 2.45", "O 0.96 3.20 -0.82", "Zr 2.01 2.48 0.99", "Zr 2.64 -0.64 -2.00", "O 0.99 1.04 2.17", "Zr 0.19 2.25 -2.49", "O 1.71 0.89 -3.18", "O 3.00 -1.29 -0.07", "O 4.08 0.59 -1.45", "O 3.64 1.25 1.16", "Zr -3.31 -2.94 0.78", "O -1.97 0.58 3.89"], "next_state_found": {"method": "HSE06", "higher_by_eV": {"HSE06": 0.12}, "net_spin_μB": 0, "structure": "One Si lies between the sites, with 4 O at 1.62 to 1.68 Å. One N lies between the sites, with 2 O at 1.24 to 1.25 Å and 3 Zr at 2.86 to 2.94 Å. A 7-fold site of Zr is empty, 1.50 Å from the Si and 1.57 Å from the N. A 3-fold site of O is empty, 3.13 Å from the Si and 1.21 Å from the N. The two empty sites are 2.16 Å apart. Those two atoms are 2.81 Å apart. Of the host's other atoms, these have drawn apart: Zr–O from 2.15 to 2.90 Å."}}, {"method": "HSE06", "charge": 4, "stable_for_fermi_levels_eV": [0.68, 1.32], "net_spin_μB": 1, "structure": "One N lies 0.98 Å from a 7-fold site of Zr, with 2 O at 1.28 to 1.34 Å, 1 Si at 1.83 Å and 1 Zr at 2.93 Å. One Si lies 0.90 Å from a 7-fold site of Zr, with 4 O at 1.69 to 1.78 Å and 1 N at 1.83 Å. A 3-fold site of O is empty, 1.87 Å from the N and 2.81 Å from the Si. Those two atoms are 1.83 Å apart. Its largest moments, in μB, are 0.53 on N, 0.26 on O and 0.12 on O.", "energy_eV": {"HSE06": 3731.419}, "of_which_Kumagai_Oba_correction_eV": 0.731, "nearest_atoms": ["N 0.24 -0.75 0.12", "Si -1.43 -0.10 -0.26", "O 0.77 -1.56 -0.73", "O 0.43 -1.06 1.40", "O -1.37 1.12 -1.43", "O -2.16 -1.26 0.76", "O -1.61 1.12 0.98", "O -1.68 -1.21 -1.64", "O 3.21 1.32 0.97", "Zr 2.50 2.56 -0.68", "Zr 2.08 0.17 2.21", "O 1.53 1.56 -2.26", "O 0.73 1.58 2.69", "O -3.96 0.85 0.15", "O 0.65 3.39 -0.80", "Zr -2.89 2.45 -0.58", "O 3.06 -1.37 0.86"], "next_state_found": {"method": "HSE06", "higher_by_eV": {"HSE06": 0.3}, "net_spin_μB": 1, "structure": "One N lies 0.97 Å from a 7-fold site of Zr, with 2 O at 1.30 Å and 1 Si at 1.80 Å. One Si lies 0.84 Å from a 7-fold site of Zr, with 4 O at 1.71 to 1.77 Å and 1 N at 1.80 Å. A 3-fold site of O is empty, 2.06 Å from the N and 2.71 Å from the Si. Those two atoms are 1.80 Å apart. Its largest moments, in μB, are 0.55 on N, 0.21 on O and 0.16 on O."}}, {"method": "HSE06", "charge": 3, "stable_for_fermi_levels_eV": [1.32, 2.17], "net_spin_μB": 0, "structure": "One N lies between the sites, with 2 O at 1.40 to 1.42 Å, 1 Si at 1.82 Å and 1 Zr at 2.57 Å. One Si lies 0.75 Å from a 7-fold site of Zr, with 4 O at 1.71 to 1.81 Å and 1 N at 1.82 Å. A 3-fold site of O is empty, 1.61 Å from the N and 2.67 Å from the Si. Those two atoms are 1.82 Å apart.", "energy_eV": {"HSE06": 3732.739}, "of_which_Kumagai_Oba_correction_eV": 0.279, "nearest_atoms": ["N 0.32 -0.63 0.15", "Si -1.39 -0.17 -0.26", "O 0.69 -1.64 -0.74", "O 0.26 -1.17 1.46", "O -1.45 1.06 -1.45", "O -2.23 -1.31 0.73", "O -1.72 1.08 0.95", "O -1.74 -1.27 -1.66", "Zr 1.88 0.06 2.08", "O 3.12 1.26 0.93", "Zr 2.38 2.47 -0.71", "O 1.43 1.52 -2.33", "O 0.61 1.53 2.65", "O 0.54 3.32 -0.82", "O 2.97 -1.44 0.82", "O -4.11 0.83 0.15", "Zr -2.99 2.37 -0.60"], "next_state_found": {"method": "HSE06", "higher_by_eV": {"HSE06": 0.68}, "net_spin_μB": 0, "structure": "One N lies between the sites, with 1 O at 1.23 Å, 1 Si at 1.89 Å and 1 Zr at 2.35 Å. One Si lies 0.69 Å from a 7-fold site of Zr, with 4 O at 1.69 to 1.73 Å and 1 N at 1.89 Å. A 3-fold site of O is empty, 1.41 Å from the N and 2.66 Å from the Si. Those two atoms are 1.89 Å apart."}}, {"method": "HSE06", "charge": 2, "stable_for_fermi_levels_eV": [2.17, 2.29], "net_spin_μB": 1, "structure": "One N lies between the sites, with 1 O at 1.35 Å, 1 Si at 1.84 Å and 1 Zr at 2.24 Å. One Si lies 0.60 Å from a 7-fold site of Zr, with 4 O at 1.71 to 1.79 Å and 1 N at 1.84 Å. A 3-fold site of O is empty, 1.34 Å from the N and 2.56 Å from the Si. Those two atoms are 1.84 Å apart. Its largest moments, in μB, are 0.73 on N and 0.18 on O.", "energy_eV": {"HSE06": 3734.909}, "of_which_Kumagai_Oba_correction_eV": 0.028, "nearest_atoms": ["N 0.09 -0.07 0.64", "Si -1.04 -0.70 -0.66", "O 0.04 -0.91 1.68", "O 0.25 -1.75 -1.04", "O -1.45 0.78 -1.43", "O -2.11 -1.40 0.49", "O -1.95 -1.49 -1.98", "Zr 1.80 0.14 2.07", "Zr 2.26 2.43 -0.79", "O 3.05 1.27 0.85", "O 1.32 1.48 -2.41", "O -2.07 1.40 1.11", "O 0.53 1.61 2.69", "O 0.43 3.30 -0.92", "O 2.76 -1.43 0.72"], "next_state_found": {"method": "HSE06", "higher_by_eV": {"HSE06": 0.23}, "net_spin_μB": 1, "structure": "One N lies between the sites, with 1 O at 1.35 Å and 1 Si at 1.78 Å. One Si lies 0.66 Å from a 7-fold site of Zr, with 4 O at 1.65 to 1.92 Å and 1 N at 1.78 Å. A 3-fold site of O is empty, 1.46 Å from the N and 2.47 Å from the Si. Those two atoms are 1.78 Å apart. Its largest moments, in μB, are 0.76 on N and 0.14 on O."}}, {"method": "HSE06", "charge": 1, "stable_for_fermi_levels_eV": null, "net_spin_μB": 0, "structure": "One N lies between the sites, with 1 O at 1.47 Å, 1 Si at 1.82 Å and 2 Zr at 2.30 to 2.46 Å. One Si lies 0.45 Å from a 7-fold site of Zr, with 4 O at 1.67 to 1.88 Å and 1 N at 1.82 Å. A 3-fold site of O is empty, 1.37 Å from the N and 2.39 Å from the Si. Those two atoms are 1.82 Å apart.", "energy_eV": {"HSE06": 3737.312}, "of_which_Kumagai_Oba_correction_eV": -0.055}, {"method": "HSE06", "charge": 0, "stable_for_fermi_levels_eV": null, "net_spin_μB": 1, "structure": "One Si lies 0.59 Å from a 7-fold site of Zr, with 3 O at 1.64 to 1.70 Å and 1 N at 1.77 Å. One N lies 0.68 Å from a 4-fold site of O, with 1 Si at 1.77 Å, 6 O at 2.41 to 3.01 Å and 3 Zr at 2.42 to 2.86 Å. Those two atoms are 1.77 Å apart. Its largest moments, in μB, are 0.79 on N and 0.14 on O.", "energy_eV": {"HSE06": 3739.921}, "of_which_Kumagai_Oba_correction_eV": 0}, {"method": "HSE06", "charge": -1, "stable_for_fermi_levels_eV": [2.29, 5.29], "net_spin_μB": 0, "structure": "One Si lies 0.79 Å from a 7-fold site of Zr, with 3 O at 1.65 to 1.68 Å and 1 N at 1.75 Å. One N lies 0.47 Å from a 4-fold site of O, with 1 Si at 1.75 Å, 3 Zr at 2.25 to 2.35 Å and 6 O at 2.47 to 2.83 Å. Those two atoms are 1.75 Å apart.", "energy_eV": {"HSE06": 3741.775}, "of_which_Kumagai_Oba_correction_eV": 0.204, "nearest_atoms": ["Si 0.81 -0.25 -0.22", "N -0.81 0.25 0.22", "O 1.48 0.76 -1.35", "O 1.43 0.25 1.25", "O 1.81 -1.61 -0.29", "Zr -1.80 1.79 -1.09", "Zr -0.10 1.51 1.98", "Zr -2.23 -1.15 1.47", "O -0.78 2.95 0.58", "O -0.90 0.49 -2.54", "O -0.90 -2.48 0.63", "O -1.65 0.38 2.92", "Zr 2.88 -1.16 1.61"], "next_state_found": {"method": "HSE06", "higher_by_eV": {"HSE06": 0.18}, "net_spin_μB": 0, "structure": "One Si lies 0.56 Å from a 7-fold site of Zr, with 3 O at 1.66 to 1.76 Å and 1 N at 1.77 Å. One N lies 0.46 Å from a 4-fold site of O, with 1 Si at 1.77 Å, 3 Zr at 2.24 to 2.55 Å and 5 O at 2.68 to 2.88 Å. Those two atoms are 1.77 Å apart."}}], "search": {"charges_tried": [-5, -4, -3, -2, -1, 0, 1, 2, 3, 4, 5, 6, 7, 8], "r2SCAN_relaxations_in_the_small_cell": 871, "r2SCAN_relaxations_in_the_main_cell": 102, "HSE06_relaxations": 42}, "host_crystal": {"lattice": "relaxed in r²SCAN", "primitive_cell_Å": ["5.1540 0.0000 -0.0098", "0.0000 5.2256 0.0000", "-0.8618 0.0000 5.2606"], "atoms_Å": ["Zr 0.9036 0.2201 1.5249", "Zr 3.3885 5.0055 3.7259", "Zr 3.8195 2.8328 1.0956", "Zr 0.4727 2.3927 4.1552", "O -0.1904 3.8812 2.7459", "O 4.4826 1.3444 2.5049", "O 4.0516 1.2684 5.1352", "O 0.2405 3.9572 0.1156", "O 1.6574 0.8734 3.4432", "O 2.6348 4.3522 1.8076", "O 2.2039 3.4861 4.4379", "O 2.0883 1.7394 0.8129"], "static_permittivity_in_r2SCAN_xx_yy_zz": [22.5, 21.0, 16.8], "supercells": {"small": {"atoms": 72, "nearest_image_Å": 9.6}, "main": {"atoms": 144, "nearest_image_Å": 12.5, "matrix": [[-1, -2, -1], [1, -2, 1], [-2, 1, 1]], "k_point": [0.23, -0.23, 0.208]}, "large": {"atoms": 288, "nearest_image_Å": 16}}}, "notes_on_the_results": {"notes_with_values_in_HSE06_unless_they_name_another_method": ["The perfect crystal may itself gain by joining two O atoms where the Fermi level is near the valence band, so values there may be those of a metastable host.", "N_O–Si_Zr(+7) has more of the host's atoms off their sites than at -1, so its further carriers may be held by the rearranged host as much as by the defect.", "N_O–Si_Zr(+7) has a charge correction of 2.8 eV, so its energy is less sure.", "N_O–Si_Zr(+7) fits a point charge poorly, so its correction may be off by 0.3 eV, by a rough estimate.", "N_O–Si_Zr(+5) is metastable: in HSE06 the same atoms are 0.36 eV lower as another defect, which isn't counted and wasn't itself searched. There: One N lies 0.84 Å from a 7-fold site of Zr, with 2 O at 1.22 to 1.25 Å, 1 Si at 2.05 Å and 1 Zr at 2.79 Å. One Si lies between the sites, with 5 O at 1.73 to 1.83 Å, 1 N at 2.05 Å and 2 Zr at 2.80 to 2.85 Å. A 3-fold site of O is empty, 2.04 Å from the N and 3.07 Å from the Si. Those two atoms are 2.05 Å apart.", "N_O–Si_Zr(+5) fits a point charge poorly, so its correction may be off by 0.2 eV, by a rough estimate.", "N_O–Si_Zr(+4) has rearranged so that the N lies 0.98 Å from a site of Zr, so its binding and levels aren't those of a plain pair on nearest sites.", "As the cell gives it, N_O–Si_Zr would also take the charge -2 within 0.3 eV of the conduction band. That isn't counted, as those electrons may be the host's own, and so may those of any level as near to that band.", "N_O–Si_Zr(+8) has a state in which atoms of the host have joined or left their sites, which isn't counted, whether the host or a guest holds the further holes. It would lie under the less positive charges for a Fermi level below 0.39 eV.", "N_O(+3) has another spin within 0.1 eV, so its spin is undecided.", "N_O(+3) has more of the host's atoms off their sites than at -1, so its further carriers may be held by the rearranged host as much as by the defect.", "Si_Zr(-2) has more electrons than such parts usually hold, near the conduction band, so some may be the host's own.", "In HSE06 the host traps a hole by itself, 0.21 eV from the band's edge, so a further one that a defect holds no more than 0.05 eV deeper isn't counted."]}, "run_times": ["search of many r²SCAN relaxations, four at a time, in the small cell, 16 runs (72 atoms): 763 to 2,075 s each on 16 vCPUs (AMD EPYC).", "r²SCAN relaxation, in the main cell, 111 runs: 39 to 358 s each on 8 vCPUs (AMD EPYC, Intel Xeon).", "HSE06 band edges, in the primitive cell (12 atoms): 15 s on 32 vCPUs (AMD EPYC).", "r²SCAN band edges, in the primitive cell, 2 runs (12 atoms): 4 to 33 s each on 32 vCPUs (AMD EPYC).", "HSE06 relaxation, in the main cell, 43 runs: 7 to 22 s each on one H100.", "r²SCAN relaxation, in the large cell, 9 runs: 4 to 12 s each on one H100.", "PBE0 relaxation, in the main cell, 9 runs: 6 to 11 s each on one H100.", "PBE0 band edges, in the primitive cell (12 atoms): 13 s on 32 vCPUs (AMD EPYC).", "HSE06 band edges, in the primitive cell (12 atoms): 33 s on 16 vCPUs (Intel Xeon).", "PBE0 band edges, in the primitive cell (12 atoms): 25 s on 16 vCPUs (Intel Xeon)."]}